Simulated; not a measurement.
{"formula": "W2CoIr5", "space_group": "Amm2", "property": "magnetic moments under pressure", "method": {"name": "r²SCAN, from cells of slightly less and more volume with the shape and atoms relaxed, at 0 K", "program": "dft", "known_error": "In our tests of r²SCAN on three strongly magnetic metals, the net moment's fall with pressure was within 12% of the measured one in two of them, but three times too small in YFe₂, and in 29 crystals whose d ln m/d ln V was 1 or more, another meta-GGA found no magnetic order in half, and typically differed by a factor of two in the rest."}, "notes": ["The values leave out spin–orbit coupling.", "The remaining notes are on the crystal's structure and ground state.", "r²SCAN puts the magnetic metals Cr, Fe and Co too low in energy beside many of their compounds, so one that has been made can seem unstable, most of all where that element is among its competing phases.", "r²SCAN can give a metal moments that are too large, or that the real one lacks, and can choose the wrong order."], "structure": {"cell": {"a": 4.364, "b": 5.468, "c": 9.454}, "sites": [["W", "2a", 0, 0, 0], ["W", "2b", 0.5, 0, 0.3375], ["Co", "2a", 0, 0, 0.5002], ["Ir", "2b", 0.5, 0, 0.8307], ["Ir", "4d", 0, 0.2485, 0.7522], ["Ir", "4e", 0.5, 0.2467, 0.5793]], "relaxed_in": "r²SCAN", "starting_structure": "a calculated one from the Open Quantum Materials Database"}, "values": {"log_moment_slope_with_log_volume": 2.11, "hydrostatic_bulk_modulus_GPa": 346}, "ground_state": {"method": "r²SCAN", "program": "dft", "energy_above_hull_meV_per_atom": 18, "magnetic_order": "antiferromagnetic"}, "notes_on_the_results": {"notes": ["With 2% less and more volume (steps of 0.02 in ln V), and the shape and atoms relaxed, in the same magnetic order, the pressure changes by +7.26 and −6.59 GPa, which is a bulk modulus of 346 GPa. Each 1% of volume changes a by 0.32%, b by 0.34% and c by 0.34%.", "The integral of the spin density's size, which is 0.29 μB per atom, changes by −4.36% when squeezed and by +4.08% when stretched, so d ln m/d ln V is 2.11."]}, "run_times": {"this_property": ["r²SCAN relaxation in a fixed cell, 6 runs (16 atoms, 392 k-points, spin-polarised): from 44 s to 2.5 min (both of those: 3 steps) on 16 vCPUs, summing to 7.2 min."]}}